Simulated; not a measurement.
{"step": "HCHO* → CH2* + O*", "covered_by": "(EtCp)*, 4 in the cell, or 2.3 a nm²", "abbreviations": {"EtCp": "ethylcyclopentadienyl, C7H9"}, "face": "Mo(110)", "about": "Part of a network of reactions for the thermal atomic layer deposition of Mo on itself. The slab was cut from the crystal at rev-vdW-DF2's lattice (a = 3.149 Å), and is 6.7 Å thick, with its lowest 50% of atoms held. In rev-vdW-DF2's tests of this slab with Cl, CO and an adatom, a finer k-mesh than the energies' moved an energy of adsorption by up to 0.03 eV (1.5%), a wider cell (where the site was the same) by 0.02 eV (0.8%), and more held layers by 0.02 eV (0.9%), where the percentages are of those energies' mean size. ", "method": "Plane-wave PAW DFT in our DFT code. rev-vdW-DF2 made the structures and vibrations, from starts that learned potentials proposed, and r²SCAN+rVV10, optB88-vdW and RPBE are single points on those structures. optB88-vdW is close kin to rev-vdW-DF2, so their agreement shows little. RPBE has no dispersion, so it binds large fragments too weakly, to the slab and to each other. A star marks what is adsorbed. Energies are electronic, with no zero-point energy unless they say so. PET-MAD ran with D3 dispersion. The slab is Mo100, with its lowest 50 atoms held, in a cell of 1.75 nm² by 25 Å, with a dipole correction. Its k-mesh is 2×2 shifted for structures and 3×3 for energies, which are extrapolated from a Gaussian smearing of 0.2 eV. Each energy had a search for lower electronic states. rev-vdW-DF2's also tested for a magnet, and the other methods have spin only where it found one. In a bond or a structure the slab's atoms are marked (s) and the layer's (l), and z is from the slab's highest atom under the layer alone. Atoms count as bonded within 1.22 times the sum of their covalent radii plus 0.1 Å, and hollows of different stacking aren't told apart. Wavenumbers are with the slab held still, so by the reduced mass the stretch of a bond to one of its atoms is too low, by up to about half where that atom is much the lighter. The layer is held still too, so the stretch of a heavy atom's bond to one of its light atoms can be several times too low. The layer's copies are spectators, and whatever the equation names is added to them. Every structure has that same count, which stay whole on the slab but are arranged anew, and its energy is taken against the layer alone, as its own search arranged it, which needn't be the lowest way. What is added can squeeze the spectators into the rest of a small cell, which can cost more than on a wide face at this coverage. Only a metal atom that is added, bare or in a complex, may bond to spectators, and not if one of its ligands is their like. Any other bond to one counts as another species, and so as another step. Whether such a layer would form, or last at a process's temperature, isn't tested here. Each reactant and product is at its lowest found, in a cell of its own with the whole layer.", "the_layer_alone_in_rev-vdW-DF2": {"copies_by_their_bonds": {"C to 1 Mo; C to 2 Mo (×4)": 3, "C to 1 Mo (×2); C to 2 Mo; C to 3 Mo (×2)": 1}}, "search": "The learned potential PET-MAD began 18 scans and 40 guesses with the bonds half made, tried tops in 112 further arrangements of the spectators, and refined the lowest. DFT tried 2 of its lowest paths, and a lower one may exist. Moves between sites, of the spectators too, are taken to be faster than the step.", "known_errors": ["Against 15 barriers of small molecules on Ru, Rh, Ir and NiAl, derived from measurements (three are those of functionals that match molecular beams, one of them RPBE), the mean absolute error was 0.41 eV (46% of the mean size) in rev-vdW-DF2, 0.50 (55%) in r²SCAN+rVV10, 0.35 (39%) in optB88-vdW and 0.16 (18%) in RPBE. On average rev-vdW-DF2 put the 7 from the gas 0.56 eV (77%) too low, the 5 splittings on the surface 0.29 eV (31%) too low and the 3 recombinations 0.28 eV (22%) too high. In rev-vdW-DF2, 29 differences between them of over 0.2 eV (0.87 on average) were 58% off, and 86% had the right sign. So rev-vdW-DF2 missed our pass mark (0.2 eV and 25%, with differences under 50% off and 85% right in sign). RPBE met it. Trends between faces are barely tested. No measured case had a halogen, a precursor or a large ligand, or was on Mo or a silicide.", "That check is of clean faces. Among spectators only two values were checked, water's binding among O on Ru and CO's barrier to burning among O on Rh (with 0.44 of a layer, against the measured 0.5), and the mean absolute error was 0.18 eV (20% of the mean size) in rev-vdW-DF2, 0.33 (37%) in r²SCAN+rVV10, 0.18 (21%) in optB88-vdW and 0.27 (30%) in RPBE. These are too few for a pass.", "A lower arrangement may exist. A fragment that is no step's reactant has seldom had such a start.", "Of 161 random states and tops on covered faces, a search twice as long from another seed found one lower by over 0.1 eV for 29 (18%), by 1.12 eV at most, and only a higher one for 25. It found one for 1 of the 2 that had none.", "In 14 random cases with no spin in the narrower cells, VASP's r²SCAN+rVV10 gave the saddles' heights over their two ends within 0.008 eV of this program's on average (1.0% of their mean size), and 0.04 eV at worst."], "outcome": "The top is a saddle that was converged on DFT's forces, with a negative curvature along its mode. DFT relaxations from its two sides gave the structures before and after it. Those could stop at 0.05 eV/Å, so either may be a shelf and no true minimum.", "top_above_the_reactants_eV": {"covered": {"rev-vdW-DF2": 0.48, "r²SCAN+rVV10": 0.54, "optB88-vdW": 0.47, "RPBE": 0.5, "range": "0.07 eV, 14% of their mean size (0.07 eV without RPBE)"}, "clean": {"rev-vdW-DF2": 0.41, "r²SCAN+rVV10": 0.47, "optB88-vdW": 0.39, "RPBE": 0.42}}, "top_above_the_free_molecule_eV": {"covered": {"rev-vdW-DF2": -1.88, "r²SCAN+rVV10": -2.13, "optB88-vdW": -1.85, "RPBE": -0.71, "range": "1.42 eV, 86% of their mean size (0.28 eV without RPBE)", "signs": "agree"}, "clean": {"rev-vdW-DF2": -1.98, "r²SCAN+rVV10": -2.21, "optB88-vdW": -1.94, "RPBE": -1.14}}, "top_above_the_products_eV": {"covered": {"rev-vdW-DF2": 1.98, "r²SCAN+rVV10": 2.23, "optB88-vdW": 1.96, "RPBE": 1.63, "range": "0.60 eV, 31% of their mean size (0.27 eV without RPBE)"}, "clean": {"rev-vdW-DF2": 1.94, "r²SCAN+rVV10": 2.12, "optB88-vdW": 1.93, "RPBE": 1.92}}, "reaction_energy_eV": {"covered": {"rev-vdW-DF2": -1.51, "r²SCAN+rVV10": -1.69, "optB88-vdW": -1.5, "RPBE": -1.13, "range": "0.56 eV, 38% of their mean size (0.19 eV without RPBE)", "signs": "agree"}, "clean": {"rev-vdW-DF2": -1.52, "r²SCAN+rVV10": -1.65, "optB88-vdW": -1.54, "RPBE": -1.5}}, "rise_of_the_top_from_the_clean_face_eV": {"rev-vdW-DF2": 0.11, "r²SCAN+rVV10": 0.08, "optB88-vdW": 0.09, "RPBE": 0.44, "range": "0.36 eV, 200% of their mean size (0.03 eV without RPBE)", "signs": "agree"}, "rates": {"about": "By transition-state theory, at kT/h over the highest in free energy of the top and the two sides, with no tunnelling, diffusion or count of equivalent paths. Where two fragments meet, a constant is per site, and is to be multiplied by both coverages. The adsorbate's atoms vibrate harmonically on a rigid slab, with imaginary modes and those under 50 cm⁻¹ raised to that, which understates the entropy of what is loosely bound. They leave out the layer's own vibrations and the entropy of its arrangements.", "°C": [200, 300, 400], "forward": {"rev-vdW-DF2_zero_point_change_to_the_top_eV": -0.06, "rev-vdW-DF2_prefactor_over_the_top_at_300_°C_per_s": "8.7e+12", "log10_rate_constant_per_s": {"rev-vdW-DF2": [8.5, 9.3, 9.9], "r²SCAN+rVV10": [7.8, 8.8, 9.4], "optB88-vdW": [8.6, 9.4, 10.0], "RPBE": [8.2, 9.1, 9.7], "range": [0.8, 0.6, 0.6], "range_without_RPBE": [0.8, 0.6, 0.6]}}, "backward": {"rev-vdW-DF2_zero_point_change_to_the_top_eV": 0.02, "rev-vdW-DF2_prefactor_over_the_top_at_300_°C_per_s": "6.1e+12", "log10_rate_constant_per_s": {"rev-vdW-DF2": [-8.6, -4.8, -2.2], "r²SCAN+rVV10": [-11.2, -7.0, -4.1], "optB88-vdW": [-8.4, -4.7, -2.1], "RPBE": [-4.8, -1.7, 0.4], "range": [6.4, 5.3, 4.5], "range_without_RPBE": [2.8, 2.3, 2.0]}}, "from_the_gas": {"about": "Of an ideal gas that is trapped at every collision, and then either leaves or takes this step, on 15 sites a nm². It assumes a free way to where the path begins, which may be a ready hole in the layer, so the real chance may be orders of magnitude lower.", "collisions_per_site_and_s_at_10_Pa": [15000.0, 13000.0, 12000.0], "log10_chance_per_collision_if_the_way_in_is_free": {"rev-vdW-DF2": [0.0, 0.0, 0.0], "r²SCAN+rVV10": [0.0, 0.0, 0.0], "optB88-vdW": [0.0, 0.0, 0.0], "RPBE": [0.0, 0.0, 0.0], "range": [0.0, 0.0, 0.0], "range_without_RPBE": [0.0, 0.0, 0.0]}}}, "in_rev-vdW-DF2": {"apart": {"HCHO*": "C to 3 Mo; H to 1 Mo; O to 2 Mo", "CH2*": "C to 3 Mo; H to 1 Mo", "O*": "O to 3 Mo"}, "along_the_path": {"before": {"eV_against_the_top_on_the_structures_mesh": -0.46, "parting_C1–O4_Å": 1.43, "bonded": "C to 3 Mo; H to 1 Mo; O to 2 Mo"}, "top": {"eV_against_the_top_on_the_structures_mesh": 0.0, "parting_C1–O4_Å": 1.89, "bonded": "C to 3 Mo; H to 1 Mo; O to 2 Mo"}, "after": {"eV_against_the_top_on_the_structures_mesh": -1.65, "parting_C1–O4_Å": 2.84, "bonded": "C to 3 Mo; H to 1 Mo; O to 3 Mo"}}, "at_the_top": {"bonds_to_the_slab_Å": {"C1–Mo(s)": [2.18, 2.3, 2.5], "H3–Mo(s)": [2.02], "O4–Mo(s)": [1.98, 2.13]}, "own_bonds_Å": {"C1–H2": 1.1, "C1–H3": 1.15}, "bader_charge_e": -1.31, "bader_charges_e": {"C1": -0.42, "H2": 0.06, "H3": -0.02, "O4": -0.94}, "work_function_eV": {"the_layer_alone": 3.34, "with_it": 3.42}, "wavenumbers_cm-1": "501i 204 296 324 452 523 612 754 912 1432 2444 2981", "to_the_nearest_spectators_Å": ["H2–H(l) 2.02", "H3–H(l) 2.16", "O4–H(l) 2.87"], "structure_Å": "C1 0.00 0.00 1.50; H2 -0.47 -0.04 2.49; H3 1.07 0.35 1.75; O4 0.63 -1.79 1.51; Mo(s) -1.36 0.67 -0.07; Mo(s) -0.52 -1.84 -0.10; Mo(s) 1.35 0.75 -0.20; Mo(s) 2.21 -1.96 0.09; H(l) -2.40 -0.38 2.99; H(l) 2.61 1.33 2.90; H(l) 0.08 -4.47 2.36"}}, "notes": ["Some of the clean face's values are from a cell of another width."], "doubts": ["The barrier to getting through the layer from the gas has no estimate here, and may be what limits this step."], "run_times": ["a search for a fragment's layers with the learned potential PET-MAD (244 atoms): 8,285 s on 16 vCPUs (AMD EPYC).", "anneals by molecular dynamics, and relaxations with a learned potential, and not DFT (164 atoms): 132 s on one shared H100.", "relaxations with a learned potential, and not DFT (164 atoms): 2 s on one shared H100.", "rev-vdW-DF2 relaxation of a slab in our DFT code, 4 runs (164 atoms): 325 to 925 s each on 16 vCPUs (AMD EPYC).", "a run of our DFT code that needed more memory, 2 runs (164 to 168 atoms): 330 to 347 s each on 16 vCPUs (AMD EPYC).", "rev-vdW-DF2 single point on a slab in our DFT code, with a search for lower electronic states, 2 runs (164 to 168 atoms): 264 to 299 s each on 32 vCPUs (AMD EPYC).", "a search for a fragment's poses with the learned potential PET-MAD (104 atoms): 108 s on 16 vCPUs (AMD EPYC).", "a search for a step's saddles with the learned potential PET-MAD, 2 runs (104 to 168 atoms): 2,443 to 7,495 s each on 16 vCPUs (Intel Xeon).", "a search for a fragment's poses among spectators with the learned potential PET-MAD (168 atoms): 1,088 s on 16 vCPUs (AMD EPYC).", "rev-vdW-DF2 search for a saddle and its ends in our DFT code, with the learned potential PET-MAD choosing the steps (168 atoms): 4,813 s on 16 vCPUs (Intel Xeon).", "rev-vdW-DF2 single point on a slab in our DFT code, with a search for lower electronic states, 2 runs (164 atoms): 218 to 1,869 s each on 16 vCPUs (Intel Xeon).", "r²SCAN+rVV10 single point on a slab in our DFT code, with a search for lower electronic states, 2 runs (164 to 168 atoms): 633 to 1,445 s each on 16 vCPUs (Intel Xeon).", "optB88-vdW single point on a slab in our DFT code, with a search for lower electronic states, 2 runs (164 to 168 atoms): 138 to 145 s each on 16 vCPUs (AMD EPYC).", "RPBE single point on a slab in our DFT code, with a search for lower electronic states, 2 runs (164 to 168 atoms): 126 to 348 s each on 16 vCPUs (AMD EPYC, Intel Xeon).", "rev-vdW-DF2 force constants of an adsorbate by finite differences in our DFT code (168 atoms): 898 s on 16 vCPUs (AMD EPYC)."]}